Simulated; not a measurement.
{"formula": "NbVFe", "space_group": "Imma", "property": "electron–phonon coupling and superconductivity", "method": {"name": "An attempt at harmonic phonons and their coupling to the electrons by linear response in r²SCAN, without spin–orbit coupling, and then at the isotropic Eliashberg equations, with an assumed μ* of 0.13, the conventional value (arXiv:cond-mat/9604124), which we take at the phonons' root mean square energy", "program": "dft", "known_error": "In our tests on 39 superconductors it gave 0.3 to 5.5 times the measured transition temperature, and typically 1.3 times, on 20 its λ was typically 1.5 times the value inferred from experiment, and a few metals that hardly superconduct, or don't, got transitions of up to 12 K."}, "notes": ["In our test, V and two compounds of Ni got three to five times their measured transitions, and other crystals that are rich in V, Cr or Ni may too.", "The remaining notes are on the crystal's structure and ground state.", "r²SCAN puts the magnetic metals Cr, Fe and Co too low in energy beside many of their compounds, so one that has been made can seem unstable, most of all where that element is among its competing phases.", "r²SCAN can give a metal moments that are too large, or that the real one lacks, and can choose the wrong order."], "caution": "Some of these results are doubtful; see the notes after them.", "structure": {"cell": {"a": 4.965, "b": 4.939, "c": 6.965}, "sites": [["Nb", "4e", 0, 0.25, 0.6257], ["V", "4c", 0.25, 0.25, 0.25], ["Fe", "4a", 0, 0, 0]], "relaxed_in": "r²SCAN", "starting_structure": "a calculated one from the Alexandria database"}, "values": {"electron_phonon_coupling_lambda": null, "superconducting_temperature_K": null}, "ground_state": {"method": "r²SCAN", "program": "dft", "energy_above_hull_meV_per_atom": 18, "magnetic_order": "ferrimagnetic", "kind_of_order_is_decided_in_this_method": false}, "notes_on_the_results": {"notes": ["No value is given. The ground state has moments, which a run in PBEsol didn't keep, and this calculation is of the crystal without them.", "The run's numbers follow all the same. They may be far off.", "The DFT code relaxed the crystal again in r²SCAN, where its volume is 3.5% smaller and its cell's proportions change by 7%. Linear response gave its harmonic phonons and their coupling to the electrons, on a mesh that stands for a supercell 12 Å wide. The electrons' smearing of 0.4 eV, with which the phonons were calculated, can hide a weak charge-density wave. For the sums over the Fermi surface, the phonons and their coupling were interpolated onto a much denser mesh.", "Coupling: λ = 0.73, with 0.95 states per eV per atom at r²SCAN's Fermi level. The phonons that couple have a logarithmic mean of 19.0 meV and a root mean square of 22.0 meV, so λ⟨ω²⟩ = 351 meV². That product goes inversely as the mass of the atoms that move, so it weighs light atoms most, and compares the strength of scattering only between crystals of like masses. The highest phonon is 48.1 meV.", "Phonons under 19.6 meV give half of λ. By wavevector, the 42% of the zone that couples most strongly gives half. The three lowest of the 18 branches give 32%. By the atoms that move, Nb gives 0.32, V gives 0.20 and Fe gives 0.21.", "Transition: the isotropic Eliashberg equations give 6.1 K with an assumed repulsion of μ* = 0.13 at the phonons' root mean square energy, 8.2 K with 0.10 and 4.4 K with 0.16. McMillan's formula gives 6.6 K, and Allen and Dynes's 6.8 K.", "The anisotropic equations, which let the gap vary over the Fermi surface as it can in a clean crystal, and follow the density of states away from the Fermi level, give 6.1 K. At a quarter of that temperature, the middle 90% of the states at the Fermi level have gaps of 0.71 to 1.18 meV, a spread of 50% of their mean.", "The coupling makes the electrons 1 + λ = 1.73 times as heavy, and with that their heat capacity over the temperature is γ = 11.63 mJ/(mol K²) per formula unit. The bands alone give a plasma energy of E = 3.3 eV and a Fermi speed of v = 0.24 × 10⁶ m/s, in the mean over directions. Without defects, the London penetration depth is then ħc√(1 + λ)/E = 80 nm. Mitrović's fit gives a superconducting gap of Δ = 0.961 meV for the isotropic transition, and so a coherence length of ħv/(πΔ(1 + λ)) = 30.5 nm.", "With an eighth of the points on the mesh for the Fermi surface, λ comes out within 1%, and the transition 0.1 K lower. The density of states on the mesh for the Fermi surface is 3% below the converged one, so λ is probably about as much too low. The figure that is given for the states at the Fermi level is the converged one, and not the mesh's. The phonons' own mesh wasn't refined. At q = (0, 0.5, 0.5) and q = (0.5, 0, 0.5) in the reciprocal axes of the cell that is given, where a distortion would double the primitive cell, the phonons are merely interpolated, so an instability there could be missed.", "The remaining notes are on the crystal's structure and ground state.", "Another structure of this formula, one built by analogy with a form of NbVNi, in space group Amm2, lies 12 meV per atom below the crystal.", "The magnetic order is undecided, since the lowest states are too close to rank with confidence."]}, "run_times": {"this_property": ["r²SCAN single point, 2 runs (6 atoms): 6 s (5×5×5 k-mesh) and 24 s (10×10×10 k-mesh) on 4 vCPUs (Intel Xeon).", "r²SCAN relaxation (6 atoms, 432 k-points, 7 steps): 22 s on 4 vCPUs (Intel Xeon).", "r²SCAN DFPT electron–phonon coupling with its ground state, Boltzmann resistivity and Eliashberg equations (6 atoms, 432 k-points, 16-point q-mesh, 8,192-point fine k- and q-mesh): 16 min on 60 vCPUs (AMD EPYC).", "Together these used 17 vCPU-hours."]}}